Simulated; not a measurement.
{"formula": "Sr3SbCl3", "space_group": "Pm-3m", "property": "band gap", "method": {"name": "HSE06, without phonons or spin–orbit coupling, but for the values that name the coupling", "program": "dft", "known_error": "In our tests on 150 semiconductors to which it gave 1 to 4 eV, HSE06 missed the measured gap by 0.3 eV on average, and was up to about 1 eV too narrow in ionic ones."}, "notes": ["The change that spin–orbit coupling makes to the gap is from HSE06 made self-consistent with it.", "In our tests on 16 gaps under 4 eV, HSE06 with the coupling was 0.2 eV narrower than measured on average, and it can be 1 eV narrower in an ionic crystal."], "structure": {"cell": {"a": 6.249}, "sites": [["Sr", "3c", 0, 0.5, 0.5], ["Sb", "1b", 0.5, 0.5, 0.5], ["Cl", "3d", 0.5, 0, 0]], "relaxed_in": "r²SCAN+rVV10", "starting_structure": "a calculated one from the Alexandria database"}, "values": {"band_gap_eV": 2.4, "gap_type": "direct", "valence_top_at": "Γ", "conduction_bottom_at": "Γ", "least_direct_gap_eV": 2.4, "band_gap_with_spin_orbit_eV": 2.24, "least_direct_gap_with_spin_orbit_eV": 2.24}, "ground_state": {"method": "r²SCAN+rVV10", "program": "dft", "energy_above_hull_meV_per_atom": 107, "band_gap_eV": 1.95, "band_gap_with_spin_orbit_eV": 1.8, "magnetic_order": "none"}, "run_times": {"this_property": ["HSE06 single point with band energies (7 atoms, 54 k-points, bands at 1 k-point): 10 s on 16 vCPUs (Intel Xeon).", "HSE06 single point (7 atoms, 3×3×3 k-mesh): 6 s on 16 vCPUs (Intel Xeon).", "HSE06+SOC single point (7 atoms, 3×3×3 k-mesh): 29 s on 16 vCPUs (Intel Xeon).", "Together these used 12 vCPU-minutes."]}}